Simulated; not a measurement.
{"formula": "Rb2SrMgBi2", "space_group": "Pmc2_1", "property": "Bader charges", "method": {"name": "r²SCAN+rVV10, with Bader's analysis of the density", "program": "our DFT code", "known_error": "In our tests on over 100 crystals, our DFT code's and VASP's mean charges of an element differed by 0.01 e in the median, and by about 0.3 e at most, in perchlorates, where our DFT code's match a calculation with all the electrons."}, "notes": ["A Bader charge is not an oxidation state: in a salt it's usually smaller, and in an alloy it also counts how the atoms share the space.", "Our own script averages the atoms' charges, and gives any maximum of the density on a bond between two like atoms of a non-metal or metalloid to those atoms.", "The values leave out spin–orbit coupling.", "The remaining notes are on the crystal's structure and ground state.", "The ground state's two gaps alone don't show whether spin–orbit coupling has inverted the bands.", "Without spin–orbit coupling, the gap in r²SCAN+rVV10 of a compound of Pb, Bi or Po can be far wider than the real one, as it is in PbTe and Bi₂Te₃.", "With spin–orbit coupling a gap in r²SCAN+rVV10 is usually too narrow, unless the bands are inverted, so it needn't be nearer the real one than the gap without."], "structure": {"cell": {"a": 5.146, "b": 10.293, "c": 8.354}, "sites": [["Rb", "2a", 0, 0.1589, 0], ["Rb", "2b", 0.5, 0.0753, 0.3033], ["Sr", "2a", 0, 0.4582, 0.3268], ["Mg", "2b", 0.5, 0.3305, 0.671], ["Bi", "2a", 0, 0.1982, 0.5787], ["Bi", "2b", 0.5, 0.3953, 0.0395]], "relaxed_in": "r²SCAN+rVV10", "starting_structure": "a calculated one from the Alexandria database"}, "values": {"mean_charges_e": {"Rb": 0.68, "Sr": 1.38, "Mg": 1.42, "Bi": -2.08}, "mean_basin_volumes_Å3": {"Rb": 30.5, "Sr": 22.6, "Mg": 10.2, "Bi": 63.7}}, "ground_state": {"method": "r²SCAN+rVV10", "program": "our DFT code", "energy_above_hull_meV_per_atom": 18, "magnetic_order": "none"}, "run_times": {"this_property": ["Our DFT code, r²SCAN+rVV10 single point with Bader charges (12 atoms, 96 k-points): 1.7 min on 4 vCPUs (Intel Xeon)."]}}